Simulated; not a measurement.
{"formula": "HfCoRhAl", "space_group": "F-43m", "property": "magnetic moments under pressure", "method": {"name": "r²SCAN, from cells of slightly less and more volume with the shape and atoms relaxed, at 0 K", "program": "dft", "known_error": "In our tests of r²SCAN on three strongly magnetic metals, the net moment's fall with pressure was within 12% of the measured one in two of them, but three times too small in YFe₂, and in 29 crystals whose d ln m/d ln V was 1 or more, another meta-GGA found no magnetic order in half, and typically differed by a factor of two in the rest."}, "notes": ["The values leave out spin–orbit coupling.", "The remaining notes are on the crystal's structure and ground state.", "r²SCAN puts the magnetic metals Cr, Fe and Co too low in energy beside many of their compounds, so one that has been made can seem unstable, most of all where that element is among its competing phases.", "r²SCAN can give a metal moments that are too large, or that the real one lacks, and can choose the wrong order."], "values": {"log_moment_slope_with_log_volume": 1.28, "hydrostatic_bulk_modulus_GPa": 182}, "structure": {"cell": {"a": 6.166}, "sites": [["Hf", "4a", 0, 0, 0], ["Co", "4c", 0.25, 0.25, 0.25], ["Rh", "4d", 0.75, 0.75, 0.75], ["Al", "4b", 0.5, 0.5, 0.5]], "relaxed_in": "r²SCAN", "starting_structure": "a calculated one from the Open Quantum Materials Database"}, "ground_state": {"method": "r²SCAN", "program": "dft", "energy_above_hull_meV_per_atom": 1, "magnetic_order": "antiferromagnetic"}, "notes_on_the_results": {"notes": ["With 2% less and more volume (steps of 0.02 in ln V), and the shape and atoms relaxed, in the same magnetic order, the pressure changes by +3.80 and −3.48 GPa, which is a bulk modulus of 182 GPa.", "The integral of the spin density's size, which is 0.46 μB per atom, changes by −2.57% when squeezed and by +2.56% when stretched, so d ln m/d ln V is 1.28."]}, "run_times": {"this_property": ["r²SCAN relaxation in a fixed cell, 5 runs (8 atoms, 720 k-points, spin-polarised, 1 step): 24 to 31 s each on 16 vCPUs (Intel Xeon), summing to 2.3 min."]}}